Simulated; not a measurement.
{"formula": "Rb3YAc2S6", "space_group": "C2/m", "property": "spin–orbit splittings at the band edges", "method": {"name": "r²SCAN with spin–orbit coupling", "program": "dft", "known_error": "In our tests on 11 semiconductors with no atom heavier than tellurium, r²SCAN's split-off energies were typically 5% under the measured ones (in Carrier and Wei, arXiv:cond-mat/0403409), while its gaps are usually too narrow, and its spin splittings have had only one test against measurement (Sakano et al., arXiv:1205.3005)."}, "notes": ["The bands, and so the gap, were made self-consistent with spin–orbit coupling, with no atom moved.", "The crystal has an inversion, which with time reversal keeps every level twofold, so no band's spins are split.", "Coordinates of k are in the reciprocal axes of the conventional cell.", "The remaining notes are on the crystal's structure and ground state.", "The gap in r²SCAN+rVV10 is typically 20 to 30% too narrow, by our tests."], "values": {"r²SCAN_gap_without_the_coupling_eV": 3.04, "r²SCAN_gap_with_the_coupling_eV": 2.98, "valence_top_at": "Γ", "conduction_bottom_at": "zone-boundary point k = (0, 1, 0)", "valence_spin_splitting_meV": 0, "valence_spin_splitting_coefficient_α_eV_Å": 0, "conduction_spin_splitting_meV": 0, "conduction_spin_splitting_coefficient_α_eV_Å": 0}, "structure": {"cell": {"a": 7.462, "b": 12.925, "c": 8.022, "beta": 108.11}, "sites": [["Rb", "2a", 0, 0, 0], ["Rb", "4g", 0, 0.332, 0], ["Y", "2d", 0, 0.5, 0.5], ["Ac", "4h", 0, 0.1665, 0.5], ["S", "4i", 0.2538, 0, 0.702], ["S", "8j", 0.2243, 0.343, 0.702]], "relaxed_in": "r²SCAN+rVV10", "starting_structure": "a calculated one from the Alexandria database"}, "ground_state": {"method": "r²SCAN+rVV10", "program": "dft", "energy_above_hull_meV_per_atom": 15, "magnetic_order": "none"}, "notes_on_the_results": {"notes": ["Without the coupling, neither edge is a threefold level that lies clear of the other bands, so no split-off energy is given."]}, "run_times": {"this_property": ["r²SCAN single point, 2 runs (12 atoms): 14 s (3×3×3 k-mesh) and 44 s (5×5×5 k-mesh) on 4 vCPUs (Intel Xeon).", "r²SCAN single point with band energies (12 atoms, 3×3×3 k-mesh, bands at 77 k-points): 21 s on 16 vCPUs (Intel Xeon).", "r²SCAN single point with band energies, 2 runs (12 atoms, 3×3×3 k-mesh): 35 s (bands at 36 k-points) and 46 s (bands at 34 k-points) on 4 vCPUs (Intel Xeon).", "r²SCAN+SOC single point with band energies (12 atoms, 3×3×3 k-mesh, with a search for the band edges over many further k-points): 6.6 min on 16 vCPUs (Intel Xeon).", "Together these used 2.0 vCPU-hours."]}}